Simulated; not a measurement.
{"formula": "Ti3Ni3Ge2Si", "space_group": "P-62m", "property": "relaxed structure and formation energy", "method": {"name": "r²SCAN", "program": "dft", "known_error": "On alloys and other crystals with few anions or none in our tests, it missed measured formation enthalpies by 0.05 eV per atom and volumes by 1.5% on average. Its competing phases and elements may have used any of our builds. Put on one zero, their energies agreed within 0.13 meV per atom in nine of ten, but about one magnetic run in fifty ended in another state."}, "notes": ["A learned potential took the relaxation's first steps, and DFT finished it. No distortion of lower symmetry was looked for, except any that an order of spins or orbitals brings, so the crystal may be unstable against one.", "The hull is built from a list of measured and predicted phases of these elements, in the same method. Most of those were relaxed by a learned potential and then loosely by DFT, which in a few left the potential's cell as it was.", "In our tests the cohesive energies of 22 transition metals missed by 0.4 eV per atom on average, and a compound carries its elements' errors in proportion.", "The states at the Fermi level are averaged over about 0.1 eV.", "Our list of phases has no other structure of this formula, so none was compared."], "caution": "Some of these results are doubtful; see the notes after them.", "structure": {"cell": {"a": 6.174, "c": 3.658}, "sites": [["Ti", "3f", 0.4185, 0, 0], ["Ni", "3g", 0.7586, 0, 0.5], ["Ge", "2d", "1/3", "2/3", 0.5], ["Si", "1a", 0, 0, 0]], "relaxed_in": "r²SCAN", "before_relaxation": {"source": "a calculated one from the Open Quantum Materials Database", "space_group": "P-62m", "cell": {"a": 6.234, "c": 3.642}, "sites": [["Ti", "3f", 0.4167, 0, 0], ["Ni", "3g", 0.758, 0, 0.5], ["Ge", "2d", "1/3", "2/3", 0.5], ["Si", "1a", 0, 0, 0]]}}, "values": {"formation_energy_eV_per_atom": -0.728, "energy_above_hull_meV_per_atom": 60, "cohesive_energy_eV_per_atom": 5.22, "band_gap_eV": 0.0, "states_at_fermi_level_per_eV_per_atom": 0.56, "unenhanced_sommerfeld_coefficient_mJ_per_K2_per_mol_of_atoms": 1.31, "density_g_per_cm3": 6.78, "volume_Å3_per_atom": 13.42, "magnetic_order": "ferromagnetic", "kind_of_order_is_decided_in_this_method": false, "net_moment_μB_per_formula_unit": 0.31, "dimensions_of_bonding": 3, "is_polar": false, "nearest_neighbours_Å": {"Ni–Si": 2.36, "Ni–Ge": 2.39, "Ti–Si": 2.58}, "neighbours": {"Ti": "1 Si at 2.58 Å, 4 Ge at 2.60 Å, 6 Ni (2 at 2.78 and 4 at 2.90 Å) and 4 Ti at 3.21 Å", "Ni": "2 Si at 2.36 Å, 2 Ge at 2.39 Å, 2 Ni at 2.58 Å and 6 Ti (2 at 2.78 and 4 at 2.90 Å)", "Ge": "3 Ni at 2.39 Å and 6 Ti at 2.60 Å", "Si": "6 Ni at 2.36 Å and 3 Ti at 2.58 Å"}, "shortest_distances_of_other_pairs_Å": {"Ge–Ge": 3.56, "Si–Si": 3.66}, "lowest_mixture_of_other_formulas": [{"formula": "TiNiGe", "space_group": "F-43m", "share_of_atoms": 0.667, "formation_energy_eV_per_atom": -0.749, "structure_is_by_analogy": true}, {"formula": "TiNiSi", "space_group": "Pnma", "share_of_atoms": 0.333, "formation_energy_eV_per_atom": -0.867, "structure_is_from": "the Materials Project"}], "energy_above_that_mixture_meV_per_atom": 60}, "notes_on_the_results": {"notes": ["The formation energy is relative to ω-Ti (lower in r²SCAN than its usual form), ferromagnetic fcc Ni, diamond Ge and diamond Si.", "The magnetic order is undecided, since the lowest states are too close to rank with confidence. DFT often gives a metal weak moments that the real one lacks, so this one's may not be real."]}, "run_times": {"relaxation_and_ground_state": ["The learned potential PET-OMat, first guess at the structure, which DFT may not use (9 atoms): 16 s on 4 vCPUs (AMD EPYC).", "r²SCAN single point, 10 runs: from 8 s (9 atoms, 96 k-points, spin-polarised) to 69 s (18 atoms, 180 k-points, spin-polarised, light settings) on 4 vCPUs (AMD EPYC), summing to 4.5 min.", "r²SCAN single point, 3 runs (18 atoms, 180 k-points, spin-polarised, light settings): 29 to 44 s each on 16 vCPUs (AMD EPYC), summing to 1.8 min.", "r²SCAN relaxation (9 atoms, 360 k-points, 5 steps): 21 s on 4 vCPUs (AMD EPYC).", "r²SCAN single point with band energies (9 atoms, 896 k-points, bands at 180 k-points, spin-polarised): 26 s on 16 vCPUs (AMD EPYC).", "Together these used 57 vCPU-minutes."]}}